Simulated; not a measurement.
{"formula": "Zr3Ni2AuZn3", "space_group": "P-62m", "property": "electric field gradients and quadrupole couplings", "method": {"name": "r²SCAN", "program": "our DFT code", "known_error": "These runs use's own PAW data, which differ from the ground state's."}, "notes": ["The gradients are for atoms at rest. Vzz is the tensor's principal value of largest size. A coupling is the size of eQVzz/h, for the isotope's tabulated quadrupole moment Q (Stone, IAEA, INDC(NDS)-0833, 2021).", "Spin–orbit coupling is left out, which can move the gradients at and beside Au. In our tests it moved some heavy elements' by next to nothing, and Bi's in Bi₂Se₃ by over half."], "caution": "Some of these results are doubtful; see the notes after them.", "values": {"sites": {"Zr": {"Vzz_1e21_V_per_m2": 2.52, "asymmetry": 0.27, "isotope": "91Zr", "quadrupole_coupling_size_MHz": 10.7, "highest_NQR_line_MHz": 3.17}, "Ni": {"Vzz_1e21_V_per_m2": 6.9, "asymmetry": 0.0, "isotope": "61Ni", "quadrupole_coupling_size_MHz": 27.0, "highest_NQR_line_MHz": 13.5}, "Au": {"Vzz_1e21_V_per_m2": 16.8, "asymmetry": 0.0, "Vzz_axis": "along c", "isotope": "197Au", "quadrupole_coupling_size_MHz": 222, "highest_NQR_line_MHz": 111}, "Zn": {"Vzz_1e21_V_per_m2": -2.73, "asymmetry": 0.85, "isotope": "67Zn", "quadrupole_coupling_size_MHz": 8.06, "highest_NQR_line_MHz": 2.19}}}, "structure": {"cell": {"a": 7.031, "c": 3.437}, "sites": [["Zr", "3f", 0.4091, 0, 0], ["Ni", "2d", "1/3", "2/3", 0.5], ["Au", "1a", 0, 0, 0], ["Zn", "3g", 0.722, 0, 0.5]], "relaxed_in": "r²SCAN", "starting_structure": "a calculated one from the Open Quantum Materials Database"}, "ground_state": {"method": "r²SCAN", "program": "our DFT code", "energy_above_hull_meV_per_atom": 0, "magnetic_order": "none"}, "notes_on_the_results": {"notes": ["By Löwdin's projections in our DFT code, Au's d orbitals hold 9.64 electrons, and dxy + dx²−y² − (dxz + dyz)/2 − dz² is −0.06, with z along the axis of Vzz. These counts move charge from anions to cations, so they compare only between sites with like neighbours, and to about 0.03 electron. A positive imbalance makes Vzz more positive, but uneven p orbitals, which aren't counted, often outweigh it.", "The gradient at Au is less sure than the known error says. Those of linear gold(I) were 11 to 38% too small, and those of square-planar gold(III) up to 1.9 mm/s off, most of all where the measured one is near zero.", "The gradient at Ni is less sure than the known error says. In our repeats of gradients over 0.3 × 10²¹ V/m² that passed our other checks, our DFT code's and VASP's sizes differed by over a quarter at 17 of 48 sites of Ni, against 4% of the sites of most other elements.", "At Zr, Ni and Zn, a coarser mesh of k-points may change the gradient by up to a quarter, or by 0.04 × 10²¹ V/m² where it is small.", "Where the asymmetry is near 1, Vzz's sign and axis say little."]}, "run_times": {"this_property": ["Our DFT code, r²SCAN single point with electric field gradients (9 atoms, 3,456 k-points): 3.3 min on 4 vCPUs (Intel Xeon).", "Our DFT code, r²SCAN single point with electric field gradients on a coarser k-mesh as a check (9 atoms, 1,539 k-points): 32 s on 4 vCPUs (Intel Xeon).", "Our DFT code, r²SCAN single point (9 atoms, 686 k-points): 31 s on 4 vCPUs (AMD EPYC).", "Together these used 17 vCPU-minutes."]}}